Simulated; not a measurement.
{"formula": "NaBaP3O9", "space_group": "P2_12_12_1", "property": "an insulator's quasiparticle gap, with spin–orbit coupling", "method": {"name": "G₀W₀ with spin–orbit coupling, starting from the crystal as relaxed in r²SCAN", "program": "dft", "run_in": "G₀W₀ with spin–orbit coupling", "as_run": ["G₀W₀ from r²SCAN, by the DFT code, on the structure that r²SCAN relaxed in the DFT code, with the screening's full dependence on frequency and without phonons. Each band edge is then moved as spin–orbit coupling moves it in r²SCAN."], "by_quantity": ["band gap, least direct gap: G₀W₀ from r²SCAN, plus r²SCAN's shift by spin–orbit coupling"], "in_general": "One step of many-body perturbation theory corrects the band edges, usually r²SCAN's. With elements beyond Ni, each then moves as spin–orbit coupling moves it in r²SCAN. Excitons and phonons are left out. On 23 heavy-atom crystals it missed measured gaps by 0.2 eV on average and 0.9 at worst, mostly too wide. Beyond those, CsF's was 0.8 too narrow. Copper's filled d levels make gaps about 1 eV too narrow, probably partly because our basis is incomplete. The DFT code calculates the quasiparticle levels, and r²SCAN's with and without the coupling. Our own scripts extrapolate the first in plane waves and k-points, interpolate them onto the crystal's denser bands, and add the coupling's effect.", "caveats": ["Leaving out phonons usually makes such a gap too wide, but G₀W₀ itself can fall short here, and the two errors then partly cancel: against measured gaps with the phonons' narrowing removed, G₀W₀ from r²SCAN was 0.3 eV too narrow in MgO and 0.9 in LiF.", "No parameter was fitted to measurement, but r²SCAN is G₀W₀'s usual start here because it came nearest to measured gaps in tests, which may have included this crystal."]}, "notes": ["G₀W₀ from r²SCAN, by the DFT code, on the structure that r²SCAN relaxed in the DFT code, with the screening's full dependence on frequency and without phonons. Each band edge is then moved as spin–orbit coupling moves it in r²SCAN.", "Leaving out phonons usually makes such a gap too wide, but G₀W₀ itself can fall short here, and the two errors then partly cancel: against measured gaps with the phonons' narrowing removed, G₀W₀ from r²SCAN was 0.3 eV too narrow in MgO and 0.9 in LiF."], "values": {"band_gap_by_G₀W₀_plus_r²SCAN's_shift_by_spin–orbit_coupling_in_eV": 9.26, "least_direct_gap_by_G₀W₀_plus_r²SCAN's_shift_by_spin–orbit_coupling_in_eV": 9.26, "excess_of_the_least_direct_gap_over_the_band_gap_by_G₀W₀_plus_r²SCAN's_shift_by_spin–orbit_coupling_in_eV": 0}, "structure": {"cell": {"a": 5.773, "b": 11.09, "c": 12.32}, "sites": [["Na", "4a", 0.102, 0.0245, 0.3647], ["Ba", "4a", 0.0965, 0.3925, 0.4176], ["P", "4a", 0.09, 0.2996, 0.6854], ["P", "4a", 0.1022, 0.6512, 0.6438], ["P", "4a", 0.115, 0.9121, 0.6292], ["O", "4a", 0.0106, 0.0611, 0.9275], ["O", "4a", 0.0218, 0.999, 0.5481], ["O", "4a", 0.0846, 0.1805, 0.7593], ["O", "4a", 0.0816, 0.4028, 0.7766], ["O", "4a", 0.1062, 0.7785, 0.58], ["O", "4a", 0.1224, 0.8038, 0.8846], ["O", "4a", 0.1576, 0.062, 0.1807], ["O", "4a", 0.169, 0.3741, 0.1943], ["O", "4a", 0.1845, 0.6931, 0.1271]], "relaxed_in": "r²SCAN", "starting_structure": "a measured one from the Crystallography Open Database"}, "notes_on_the_results": {"notes": ["Band gap in G₀W₀, with spin–orbit coupling: 9.26 eV, direct, at Γ. Other k-points, in another valley or along a flat band, lie so near an edge in energy that whether the gap is direct is too close to tell. Taken at face value, the valence band is about as high at the zone-boundary point k = (0.5, 0, 0.5) as at Γ. Here k is in the reciprocal axes of the conventional cell. Without the coupling the band gap is 9.26 eV. The steps and the error that follow are of that gap.", "In r²SCAN, G₀W₀'s two edge states lie 6.32 eV apart. With bare exact exchange in place of r²SCAN's exchange and correlation they would lie 16.2 eV apart, so screening takes back 6.9 eV. The quasiparticles' weights Z are 0.81 at the top and 0.87 at the bottom.", "Convergence: 8 k-points, with the screening and the empty bands cut off at 100 eV, give an unconverged 8.70 eV. Extrapolating the mesh, from 4 and 8 points, changes that by −0.01 eV. Extrapolating the basis, by runs with harder PAW files and cutoffs of up to 260 eV on a coarser mesh, and by a remainder that is fitted to higher cutoffs in small cells, changes it by +0.57 eV. The numerical error is about ±0.09 eV, mostly from the basis."], "on_the_method": {"caveats": ["The numerical error is about ±0.09 eV, mostly from the basis."], "uncertainty_of_the_calculation": {"band gap": "0.09 eV"}}}, "run_times": {"this_calculation": ["G₀W₀@r²SCAN quasiparticle energies with their ground state, 3 runs (56 atoms): from 24 s (2 k-points, 1,967 bands, 100 eV screening cutoff) to 2.3 min (4 k-points, 1,967 bands, 100 eV screening cutoff) on 16 vCPUs (AMD EPYC), summing to 3.5 min.", "G₀W₀@r²SCAN quasiparticle energies with their ground state, 3 runs (56 atoms): from 3.3 min (2 k-points, 3,972 bands, 165 eV screening cutoff) to 18 min (2 k-points, 7,684 bands, 260 eV screening cutoff) on 60 vCPUs (Intel Xeon), summing to 26 min.", "r²SCAN single point with band energies, 2 runs (56 atoms, 12 k-points): 13 s (bands at 2 k-points) and 17 s (bands at 3 k-points) on 16 vCPUs (AMD EPYC).", "r²SCAN+SOC single point with band energies (56 atoms, 12 k-points, with a search for the band edges over many further k-points): 1.9 min on 16 vCPUs (AMD EPYC).", "Together these used 27 vCPU-hours."]}}